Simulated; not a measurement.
{"formula": "B", "space_group": "R-3m", "property": "Bader charges", "method": {"name": "r²SCAN, with Bader's analysis of the density", "program": "our DFT code", "known_error": "In our tests on over 100 crystals, our DFT code's and VASP's mean charges of an element differed by 0.01 e in the median, and by about 0.3 e at most, in perchlorates, where our DFT code's match a calculation with all the electrons."}, "notes": ["Sites are numbered by element in the order of the structure's list, and are given only where an element's atoms differ by 0.05 e or more.", "A Bader charge is not an oxidation state: in a salt it's usually smaller, and in an alloy it also counts how the atoms share the space.", "Our own script averages the atoms' charges, and gives any maximum of the density on a bond between two like atoms of a non-metal or metalloid to those atoms.", "The remaining notes are on the crystal's structure and ground state.", "The gap in r²SCAN is typically 20 to 30% too narrow, by our tests."], "caution": "The crystal's structure or ground state is in some doubt; see the notes after the results.", "values": {"mean_charges_e": {"B": 0.0}, "charges_of_unlike_sites_e": {"B1": 0.09, "B2": -0.09}, "mean_basin_volumes_Å3": {"B": 7.2}}, "structure": {"cell": {"a": 4.899, "c": 12.514}, "sites": [["B", "18h", 0.1185, 0.8815, 0.3914], ["B", "18h", 0.1371, 0.8629, 0.1424]], "relaxed_in": "r²SCAN", "starting_structure": "a measured one from the Crystallography Open Database"}, "ground_state": {"method": "r²SCAN", "program": "our DFT code", "energy_above_hull_meV_per_atom": 0, "magnetic_order": "none"}, "notes_on_the_results": {"notes": ["The remaining notes are on the crystal's structure and ground state.", "Learned potentials relaxed some other structures of this formula and put them higher, and DFT didn't calculate them, so one may still be lower."]}, "run_times": {"this_property": ["Our DFT code, r²SCAN single point with Bader charges (12 atoms, 432 k-points): 14 s on 4 vCPUs (Intel Xeon)."]}}